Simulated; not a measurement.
{"formula": "LaScO3", "space_group": "Pnma", "property": "relaxed structure and ground state", "method": {"name": "vdW-DF2", "program": "VASP 6.6.1", "in_general": "The crystal is relaxed with density functional theory in VASP, a plane-wave PAW code, using vdW-DF2, a nonlocal van der Waals functional, with spin. DFT starts from a learned potential's guess (PET-MAD or PET-OMat) where that lies near the starting structure, and from the starting structure too where the guess goes far. A few collinear magnetic orders are tried wherever a moment survives, and the relaxation keeps the starting symmetry unless such an order lowers it. All this is at 0 K, for perfectly ordered crystals, without zero-point energy, spin–orbit coupling or a Hubbard U. VASP gives the energies, forces and stresses, and our own optimiser moves the atoms and the cell, with the stress corrected for the finite cutoff."}, "structure": {"cell": {"a": 5.928, "b": 8.266, "c": 5.784}, "sites": [["La", "4c", 0.0459, 0.25, 0.4891], ["Sc", "4a", 0, 0, 0], ["O", "4c", 0.4662, 0.25, 0.5987], ["O", "8d", 0.2032, 0.5522, 0.7028]], "relaxed_in": "vdW-DF2", "starting_structure": "a measured one from the Crystallography Open Database", "before_relaxation": {"space_group": "Pnma", "cell": {"a": 5.791, "b": 8.095, "c": 5.68}, "sites": [["La", "4c", 0.0428, 0.25, 0.49], ["Sc", "4a", 0, 0, 0], ["O", "4c", 0.4723, 0.25, 0.5968], ["O", "8d", 0.2042, 0.5521, 0.7073]]}}, "values": {"volume_Å3_per_atom": 14.17, "density_g_per_cm3": 5.43, "formation_energy_eV_per_atom": -3.893, "band_gap_eV": 3.8, "least_direct_gap_eV": 3.8, "magnetic_order": "none"}, "measured": ["Measured at an unlisted temperature: a = 5.791 Å, b = 8.095 Å and c = 5.680 Å (Liferovich and Mitchell, Journal of Solid State Chemistry 177, 2188, 2004; COD 1532823). The relaxed volume is 6.4% larger. In the measured cell, the relaxed fractional coordinates put every atom within 0.04 Å of its measured place."], "notes_on_the_results": {"notes": ["Relaxed LaScO₃: space group Pnma, 20 atoms in the primitive cell, 14.17 Å³ per atom, 5.43 g/cm³", "Neighbours: La has 8 O at 2.43 to 2.94 Å [2 more O at 3.43 to 3.49 Å]. Sc has 6 O (2 at 2.14, 2 at 2.15 and 2 at 2.16 Å) [ScO₆ octahedron]. O1 has 2 Sc at 2.15 Å (147° apart) and 2 La at 2.43 and 2.57 Å. O2 has 2 Sc at 2.14 and 2.16 Å (149° apart) and 3 La (1 at 2.47, 1 at 2.76 and 1 at 2.94 Å). The shortest La–Sc distance is 3.39 Å.", "Formation energy: −3.893 eV per atom, from double hcp La (space group P6_3/mmc), hcp Sc (space group P6_3/mmc) and O₂ molecules.", "Magnetism: no moments survive from a start with parallel spins.", "Band gap (vdW-DF2): 3.80 eV, direct, at Γ."]}, "run_times": {"this_calculation": ["VASP, vdW-DF2 single point, 2 runs (20 atoms): 2.7 min (24 k-points, spin-polarised, light settings) and 3.3 min (72 k-points) on 32 vCPUs (AMD EPYC).", "The learned potential PET-OMat, finite-difference Hessian to precondition DFT's relaxation (20 atoms): 13 s on 4 vCPUs (AMD EPYC).", "VASP, vdW-DF2 relaxation (20 atoms, 24 k-points, 4 steps): 5.7 min on 32 vCPUs (AMD EPYC).", "VASP, vdW-DF2 single point with band energies (20 atoms, 36 k-points, bands at 106 k-points): 11 min on 32 vCPUs (AMD EPYC).", "Together these used 12 vCPU-hours."]}}